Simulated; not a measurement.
{"material": "Cr(110) on Co-ended CoSi(111) (FeSi structure)", "family": "metal films on ceramics with which they would react", "design": {"metal": "Cr(110)", "substrate": "CoSi(111):Co"}, "method": "The DFT code. r²SCAN+rVV10 with PAW at 450 eV, with spin where the film is Fe, Co, Ni or Cr. A film of four planes (six for Ga, Sb and Bi) is strained to share a cell with the ceramic's slab, usually of up to 140 atoms. PET-MAD picks the best of 16 placings, and DFT relaxes the ceramic's upper half and the film's two nearest planes, with the rest of the film rigid. Barriers use the bulk's HSE06 band edges. Each material's crystal, surface energy and band edges were calculated once beforehand, and aren't among a design's timed runs.", "check_against_measurements": {"summary": "This method failed its check. On 45 pairs that would react, changes in the work of adhesion were 1.3 J/m² from those of liquid drops, mostly read at second hand, where 0.45 was allowed and predicting none gives 0.94. Under half of the large changes had the right sign. The drops' works were divided by 0.78, for temperature. A real drop lies on the products of its reaction, while this film lies on the unreacted crystal. The angle was not scored, and the height and any barrier are unchecked.", "properties": {}}, "no_result": "The electrons did not reach self-consistency.", "run_times": ["search of a film's placings with PET-MAD (160 atoms): 164 s on 16 vCPUs (AMD EPYC).", "a step, with no result: 7,712 s on 60 vCPUs (AMD EPYC).", "r²SCAN+rVV10 relaxation of a slab, 3 runs (64 to 96 atoms): 38 to 137 s each on 16 vCPUs (AMD EPYC, Intel Xeon)."]}